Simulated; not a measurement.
{"formula": "Ba8Zn2In3", "space_group": "P2/m", "property": "magnetic ground state among collinear orders", "method": {"name": "r²SCAN", "program": "dft", "known_error": "On metals with no moment on V to Ni or in an f shell in our tests, it told rightly whether a magnet has a net moment or is an antiferromagnet in 4 of 7, gave moments to 7 of 18 that have no magnetic order, and made weak magnets' moments several times too large. Its competing phases and elements may have used any of our builds. Put on one zero, their energies agreed within 0.13 meV per atom in nine of ten, but about one magnetic run in fifty ended in another state."}, "notes": ["The moments are spins alone, and a site's is that within a sphere whose radius is about 0.4 of its atom's shortest bond.", "A label such as Ba4 counts that element's sites, in the structure's order."], "caution": "Some of these results are doubtful; see the notes after them.", "structure": {"cell": {"a": 9.408, "b": 6.05, "c": 10.378, "beta": 114.44}, "sites": [["Ba", "2m", 0.259, 0, 0.8429], ["Ba", "2m", 0.3635, 0, 0.2828], ["Ba", "2n", 0.0609, 0.5, 0.1973], ["Ba", "2n", 0.2893, 0.5, 0.6135], ["Zn", "2m", 0.1094, 0, 0.4613], ["In", "1a", 0, 0, 0], ["In", "2n", 0.3736, 0.5, 0.0538]], "relaxed_in": "r²SCAN", "starting_structure": "a calculated one from the Alexandria database"}, "values": {"magnetic_order": "antiferromagnetic", "kind_of_order_is_decided_in_this_method": true, "net_moment_μB_per_formula_unit": 0.0, "site_moments_μB": {"Ba4": [0.06, -0.06]}}, "ground_state": {"method": "r²SCAN", "program": "dft", "energy_above_hull_meV_per_atom": 83}, "notes_on_the_results": {"notes": ["By their coarse meshes of k-points, the list's energies can be several meV off.", "The crystal's relaxation began in space group Cmmm with 13 atoms in the primitive cell, and didn't keep that symmetry.", "Spins are opposed in all of the Ba4–Ba4 pairs at 4.96 Å and in none at 5.39 Å. The spins form alternating (102) layers, 3.6 Å apart. DFT often gives a metal weak moments that the real one lacks, so this one's may not be real.", "This is the lowest state found from 19 collinear starts. The list's distances and energies, per magnetic atom, are from rougher runs with fewer k-points, on one structure from earlier in the search, far from the final one. The order that ends lowest has half at 4.76 Å, none at 6.05 Å and all at 8.72 Å opposed. With the two compared states relaxed and with the full k-points, this state lies 188 meV per magnetic atom below parallel spins. The atoms that count as magnetic here are 1/4 of the Ba.", "This order ends lower than any in the list, after a relaxation that strains the crystal by up to 2.2% and shifts atoms by up to 1.14 Å.", "A start with parallel spins that is relaxed from this order's structure ends 1.6 meV per magnetic atom above it. So the larger difference holds a change of structure, and isn't only a coupling of the spins."]}}